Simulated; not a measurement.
{"formula": "LaMg2Cu9", "space_group": "P6_3/mmc", "property": "phonon-limited electrical resistivity", "method": {"name": "Harmonic phonons and their coupling to the electrons by linear response in r²SCAN, without spin–orbit coupling, and then the Boltzmann equation, whose result our own script scales to the converged plasma energy", "program": "dft", "known_error": "In our tests it gave 0.35 to 1.6 times the measured resistivities of 37 compounds, and typically 0.85 times."}, "notes": ["The mesh of phonons stands for a supercell 15 Å wide. The electrons' smearing of 0.4 eV, with which the phonons were calculated, can hide a weak charge-density wave. For the sums over the Fermi surface, the phonons and their coupling were interpolated onto a much denser mesh.", "The resistivity that is given without an axis is the inverse of the conductivity's mean over directions, the mean free path is a mean too, and the plasma energy a root mean square.", "In our tests on 20 superconductors, λ in r²SCAN was typically 1.5 times the value inferred from experiment."], "values": {"resistivity_300K_microohm_cm": 23, "resistivity_by_axis_300K_microohm_cm": {"a": 31, "c": 16}, "resistivity_rise_300K_percent_per_K": 0.36, "resistivity_77K_microohm_cm": 4.1, "resistivity_of_8nm_wire_along_best_of_three_axes_300K_microohm_cm": 24, "current_weighted_mean_free_path_300K_nm": 7.8, "drude_lifetime_300K_fs": 14, "electronic_thermal_conductivity_by_wiedemann_franz_300K_W_per_m_K": 31, "plasma_energy_eV": 3.9, "plasma_energy_by_axis_eV": {"a": 3.4, "c": 4.7}, "root_mean_square_fermi_speed_1e6_m_per_s": 0.44, "states_of_both_spins_at_fermi_level_per_eV_per_atom": 0.43, "electron_phonon_coupling_lambda": 0.33, "transport_electron_phonon_coupling": 0.32, "phonon_energy_below_which_half_of_the_transport_coupling_lies_meV": 14, "phonon_energy_below_which_half_of_the_resistivity_at_77K_lies_meV": 12}, "structure": {"cell": {"a": 5.039, "c": 16.077}, "sites": [["La", "2c", "1/3", "2/3", 0.25], ["Mg", "4f", "1/3", "2/3", 0.0297], ["Cu", "2a", 0, 0, 0], ["Cu", "2b", 0, 0, 0.25], ["Cu", "2d", "1/3", "2/3", 0.75], ["Cu", "12k", 0.1677, 0.3354, 0.622]], "relaxed_in": "r²SCAN", "starting_structure": "a calculated one from the Materials Project"}, "ground_state": {"method": "r²SCAN", "program": "dft", "energy_above_hull_meV_per_atom": 0, "magnetic_order": "none"}, "notes_on_the_results": {"notes": ["In μΩ cm, the resistivity is 1207 times the transport coupling, λ_tr, over the square of the plasma energy in eV, times 0.97 for how fully 300 K excites the phonons, and times 0.92 for the rest: the current favours the states that scatter least, and the bands change within kT of the Fermi level. The rise with temperature and the value at 77 K are by Ziman's formula, which at 77 K lay 10 to 80% above the full Boltzmann equation in our tests.", "The wire is a square one along c, the best of three directions at right angles, whose walls scatter every electron diffusely. Wires in other directions may differ: in our two tests on cubic metals, they gave up to 7% more in NiAl, and about twice as much in ReO₃.", "The mean free path isn't scaled to the converged plasma energy, and its convergence with the mesh for the Fermi surface wasn't checked. With an eighth of the points on the mesh for the Fermi surface, the resistivity comes out within 1%, and the wire's differs by 1%. The density of states on the mesh for the Fermi surface is 6% above the converged one, so λ is probably about as much too high. The figure that is given for the states at the Fermi level is the converged one, and not the mesh's. There were 2 runs, in which the phonons' mesh, the k-points and the Fermi surface's mesh stood for supercells of the following widths. At 15, 30 and 91 Å, the Fermi surface wasn't well resolved, and λ was 0.33. The run at 15, 30 and 121 Å gave this result. The phonons' own mesh wasn't refined. The phonons were calculated directly at none of the wavevectors that would double the primitive cell, so an instability there could be missed."]}, "run_times": {"this_property": ["r²SCAN single point (24 atoms, 50 k-points): 20 s on 4 vCPUs (Intel Xeon).", "r²SCAN single point (24 atoms, 300 k-points): 28 s on 16 vCPUs (Intel Xeon).", "r²SCAN relaxation (24 atoms, 192 k-points, 4 steps): 10 s on 16 vCPUs (AMD EPYC).", "r²SCAN DFPT electron–phonon coupling with its ground state, Boltzmann resistivity and Eliashberg equations, 2 runs (24 atoms, 72 k-points, 9-point q-mesh): 86 min (4,608-point fine k- and q-mesh) and 1.7 h (1,944-point fine k- and q-mesh) on 60 vCPUs (Intel Xeon).", "Together these used 188 vCPU-hours."]}}